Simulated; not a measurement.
{"formula": "C3H8NO5P", "space_group": "P2_1/c", "property": "effective masses", "method": {"name": "r²SCAN+rVV10 without spin–orbit coupling or phonons, as the bare bands' conductivity masses, averaged over each edge's carriers at 300 K", "program": "The DFT code and BoltzTraP2 26.3.1"}, "notes": ["A carrier's mass is the harmonic mean over directions.", "The distance to the next band is the least at one k-point, among the states within 0.1 eV of the edge.", "A density-of-states mass gives the effective density of states at 300 K, and can lie under the conductivity mass where a band isn't parabolic.", "Values are capped at 50 mₑ. A heavier mass is only rough, and the interpolation's noise can make it far too light.", "The remaining notes are on the crystal's structure and ground state.", "In a crystal of molecules, the gap in r²SCAN+rVV10 was typically 35 to 45% narrower than by G₀W₀ in our tests."], "values": {"electron_mass_mₑ": 10, "electron_masses_by_direction_mₑ": {"along c": 4.7, "along b": 16, "normal to the bc plane": "over 50"}, "electron_density_of_states_mass_mₑ": 11, "effective_density_of_conduction_states_at_300_K_per_cm3": 9.8e+20, "conduction_bottom_at": "Γ", "distance_to_the_next_conduction_band_eV": 0.0, "hole_mass_mₑ": 15, "hole_masses_by_direction_mₑ": {"at 3° from the normal to the bc plane": 6.8, "at 3° from c": 30, "along b": 44}, "hole_density_of_states_mass_mₑ": 11, "effective_density_of_valence_states_at_300_K_per_cm3": 9.1e+20, "valence_top_at": "Γ", "distance_to_the_next_valence_band_eV": 0.0}, "structure": {"cell": {"a": 8.659, "b": 7.862, "c": 9.648, "beta": 107.09}, "sites": [["C", "4e", 0.0137, 0.1084, 0.3512], ["C", "4e", 0.1171, 0.0384, 0.2625], ["C", "4e", 0.3423, 0.2467, 0.3237], ["H", "4e", 0.0828, 0.0945, 0.1542], ["H", "4e", 0.0982, 0.5987, 0.7515], ["H", "4e", 0.2161, 0.6132, 0.1594], ["H", "4e", 0.2677, 0.1687, 0.8666], ["H", "4e", 0.3189, 0.0232, 0.4396], ["H", "4e", 0.3235, 0.2229, 0.7097], ["H", "4e", 0.3525, 0.5068, 0.7776], ["H", "4e", 0.5044, 0.614, 0.3893], ["P", "4e", 0.4471, 0.7236, 0.5721], ["O", "4e", 0.0685, 0.1745, 0.4696], ["O", "4e", 0.1393, 0.5872, 0.2193], ["O", "4e", 0.3515, 0.6203, 0.0865], ["O", "4e", 0.3951, 0.5543, 0.6162], ["O", "4e", 0.4521, 0.7218, 0.4096], ["N", "4e", 0.2907, 0.0679, 0.3332]], "relaxed_in": "r²SCAN+rVV10", "starting_structure": "a measured one from the Crystallography Open Database"}, "ground_state": {"method": "r²SCAN+rVV10", "program": "dft", "energy_above_hull_meV_per_atom": 156, "magnetic_order": "none"}, "notes_on_the_results": {"notes": ["Electrons, whose edge lies at Γ: 4.74 mₑ along c, 16.4 along b and 54 normal to the bc plane, with a harmonic mean of 10.3. Their density-of-states mass, with all bands and valleys, is 11.5 mₑ. At the edge's own wavevector, the next band lies 0.09 eV higher. Among the states within 0.1 eV of the edge, that vertical distance falls to zero."], "on_the_method": {"known_error": "We have no test on crystals of molecules or on bands as narrow as its electrons' and holes', whose masses depend strongly on the functional, and whose real carriers often hop as small polarons."}}, "run_times": {"this_property": ["r²SCAN+rVV10 single point with band energies, 6 runs (72 atoms, 3×3×3 k-mesh): from 12 s (bands at 1 k-point) to 1.9 min (bands at 320 k-points) on 16 vCPUs, summing to 5.6 min.", "BoltzTraP2, band interpolation and Boltzmann transport (72 atoms, 12 bands, 402 irreducible k-points): 6 s on 4 vCPUs (AMD EPYC).", "Together these used 89 vCPU-minutes."]}}